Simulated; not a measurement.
{"formula": "BiCoO3", "space_group": "Pnma", "property": "band gap", "method": {"name": "HSE06, without phonons or spin–orbit coupling, but for the values that name the coupling", "program": "dft", "known_error": "In our tests on 44 magnetic insulators of 3d metals, HSE06 missed the measured gap, mostly an edge of absorption, by 0.7 eV on average, and was usually too wide."}, "notes": ["HSE06's band edges were sought on its k-mesh, at points where the ground state's bands lie at or near their edges, and where its own levels pointed to a narrower gap. So a place that symmetry doesn't fix is usually taken from those bands, and is only rough.", "That is with the moments along c, and is only an estimate, since a magnet's band edges may be other states in the two methods.", "Coordinates of k are in the reciprocal axes of the conventional cell.", "The remaining notes are on the crystal's structure and ground state.", "r²SCAN+U can choose the wrong magnetic order, or give one to a crystal that really has none."], "caution": "The crystal's structure or ground state is in some doubt; see the notes after the results.", "values": {"band_gap_eV": 2.02, "gap_type": "indirect, but nearly direct", "valence_top_at": "zone-boundary point k = (0, 0.5, 0.5)", "conduction_bottom_at": "near k = (0, 0.22, 0.17)", "least_direct_gap_eV": 2.04, "least_direct_gap_at": "zone-boundary point k = (0, 0.5, 0.5)", "band_gap_with_spin_orbit_eV": 1.95, "sizes_of_the_largest_moments_within_atomic_spheres_μB": {"Co": 3}}, "measured": ["Measured on BiCoO3 (tetragonal perovskite, P4mm): band gap 1.7 eV (powder, soft X-ray emission and absorption).", "Measured on BiCoO3 (tetragonal perovskite, P4mm): ordered moment 3.24 μB (for Co, 5 K, neutron powder diffraction).", "Measured on BiCoO3 (tetragonal, P4mm): ordered moment 2.93 μB (for Co, 300 K).", "Measured on BiCoO3 (tetragonal, P4mm): ordered moment 3.24 μB (for Co)."], "structure": {"cell": {"a": 5.529, "b": 7.914, "c": 5.389}, "sites": [["Bi", "4c", 0.0486, 0.25, 0.4982], ["Co", "4a", 0, 0, 0], ["O", "4c", 0.4695, 0.25, 0.5957], ["O", "8d", 0.2078, 0.5405, 0.6813]], "relaxed_in": "r²SCAN+U (U = 2.3 eV on Co)", "starting_structure": "a calculated one from the Materials Project"}, "ground_state": {"method": "r²SCAN+U", "program": "dft", "energy_above_hull_meV_per_atom": 102, "band_gap_eV": 1.1, "band_gap_with_spin_orbit_eV": 1.03, "magnetic_order": "antiferromagnetic", "kind_of_order_is_decided_in_this_method": false}, "notes_on_the_results": {"notes": ["The gap with spin–orbit coupling is HSE06's, less the 0.07 eV that the coupling takes from the gap in r²SCAN+U on this structure.", "The remaining notes are on the crystal's structure and ground state.", "Another structure of this formula, one from the Materials Project in space group P4mm, lies 59 meV per atom below the crystal."]}, "run_times": {"this_property": ["HSE06 single point with band energies (20 atoms, 32 k-points, bands at 2 k-points, spin-polarised): 92 s on 16 vCPUs (AMD EPYC)."]}}